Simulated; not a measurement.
{"formula": "ThGa2", "space_group": "P6/mmm", "property": "Seebeck coefficient against doping and temperature", "of": {"carriers": "electrons"}, "method": {"name": "Boltzmann equation at a constant relaxation time, on r²SCAN's bands with spin–orbit coupling", "program": "The DFT code and BoltzTraP2 26.3.1", "known_error": "In our tests on six undoped semimetals at 300 K, it had the wrong sign in four, and missed the measured coefficients by 9 to 177 μV/K. In later tests with the DFT code on ScAs and WSi₂, whose bands overlap by over 1 eV, it had the right signs, and missed their small coefficients by up to 7 μV/K. Our only test on a doped crystal whose bands overlap by over 0.1 eV in r²SCAN was Cu₃SbSe₄, which is really a semiconductor, and there it missed measured coefficients by up to 340 μV/K."}, "notes": ["Each mass is that of one parabolic band with as many electrons and the same conductivity or Seebeck coefficient. Those are of the electrons alone, and count the undoped crystal's own among them.", "The values without an axis are for grains of all orientations side by side.", "While one sign of carrier conducts, the coefficient depends on how the relaxation time changes with energy, and not on its length. The second set of values has scattering in proportion to the density of states, which in doped crystals missed measurements by more, nearly always falling short, and sometimes had the wrong sign. Among undoped semimetals it had the measured sign in CoSi, NbP, NbAs, TaAs and ScAs, but on r²SCAN's bands not in Fe₂VAl.", "Doping only moves the Fermi level in the static crystal's bands, which is crude at 10²¹ per cm³. Phonon drag and polarons are left out, and whether the crystal can be so doped or so heated isn't calculated.", "The remaining notes are on the crystal's structure and ground state.", "A real form can lie above another if it is made at high pressure or temperature. DFT can also misrank two forms, as r²SCAN puts rutile above anatase, and hcp Co above bcc."], "caution": "Some of these results are doubtful; see the notes after them.", "structure": {"cell": {"a": 4.232, "c": 4.292}, "sites": [["Th", "1a", 0, 0, 0], ["Ga", "2d", "1/3", "2/3", 0.5]], "relaxed_in": "r²SCAN", "starting_structure": "a measured one from the Crystallography Open Database"}, "values": {"net_doping_per_cm3": [1e+18, 1e+19, 1e+20, 1e+21], "seebeck_coefficient_microvolt_per_K": {"300 K": [-37, -37, -36, -28], "600 K": [-55, -55, -56, -52], "900 K": [-57, -57, -59, -65]}, "seebeck_coefficient_with_scattering_by_density_of_states_microvolt_per_K": {"300 K": [-7, -7, -5, 0], "600 K": [-6, -6, -6, -4], "900 K": [-1, -1, -1, -2]}, "seebeck_coefficient_by_axis_microvolt_per_K": {"a": {"300 K": [-32, -32, -32, -24], "600 K": [-47, -47, -48, -46], "900 K": [-48, -48, -50, -58]}, "c": {"300 K": [-51, -51, -49, -35], "600 K": [-78, -78, -78, -65], "900 K": [-80, -80, -82, -83]}}, "conductivity_over_relaxation_time_1e18_per_ohm_m_s": {"300 K": [140, 140, 150, 210], "600 K": [140, 140, 150, 210], "900 K": [150, 150, 150, 200]}, "conductivity_over_relaxation_time_by_axis_1e18_per_ohm_m_s": {"a": {"300 K": [150, 150, 160, 230], "600 K": [160, 160, 160, 220], "900 K": [160, 160, 170, 210]}, "c": {"300 K": [110, 110, 120, 190], "600 K": [110, 110, 120, 190], "900 K": [120, 120, 130, 180]}}, "undoped_seebeck_coefficient_microvolt_per_K": {"300 K": -37, "600 K": -55, "900 K": -57}, "undoped_seebeck_coefficient_with_scattering_by_density_of_states_microvolt_per_K": {"300 K": -7, "600 K": -6, "900 K": -1}, "undoped_seebeck_coefficient_by_axis_microvolt_per_K": {"a": {"300 K": -32, "600 K": -47, "900 K": -48}, "c": {"300 K": -51, "600 K": -78, "900 K": -80}}, "undoped_conductivity_over_relaxation_time_1e18_per_ohm_m_s": {"300 K": 140, "600 K": 140, "900 K": 150}, "undoped_conductivity_over_relaxation_time_by_axis_1e18_per_ohm_m_s": {"a": {"300 K": 150, "600 K": 160, "900 K": 160}, "c": {"300 K": 110, "600 K": 110, "900 K": 120}}, "undoped_carriers_of_each_sign_per_cm3": {"300 K": 5.8e+20, "600 K": 6.4e+20, "900 K": 7.4e+20}, "fermi_level_above_the_conduction_band_bottom_eV": {"300 K": [0.41, 0.41, 0.42, 0.5], "600 K": [0.39, 0.39, 0.4, 0.49], "900 K": [0.38, 0.38, 0.39, 0.47]}, "conductivity_mass_in_electron_masses": {"300 K": [0.16, 0.16, 0.16, 0.19], "600 K": [0.18, 0.18, 0.18, 0.21], "900 K": [0.21, 0.21, 0.21, 0.24]}, "seebeck_mass_in_electron_masses": {"300 K": [1.4, 1.4, 1.4, 1.5], "600 K": [1.4, 1.4, 1.4, 1.5], "900 K": [1.4, 1.4, 1.5, 1.5]}, "highest_power_factor_over_relaxation_time_1e10_W_per_m_K2_s": {"300 K": 20, "600 K": 56, "900 K": 86}, "doping_at_that_power_factor_per_cm3": {"300 K": 2e+20, "600 K": 8e+20, "900 K": 1e+21}, "seebeck_coefficient_at_that_power_factor_microvolt_per_K": {"300 K": -35, "600 K": -54, "900 K": -65}, "overlap_of_these_bands_eV": 0.64}, "ground_state": {"method": "r²SCAN", "program": "dft", "energy_above_hull_meV_per_atom": 6, "magnetic_order": "none"}, "notes_on_the_results": {"notes": ["The undoped crystal's own electrons and holes change the coefficient by 10 μV/K or more up to 10²¹ per cm³ at 300 K, up to 10²¹ at 600 K and up to 10²¹ at 900 K, and the second set's often at heavier doping and lower temperature too. Those values hang on the overlap, and on giving electrons and holes the same relaxation time. r²SCAN can close a real gap.", "The bands have an overlap of 0.64 eV, against an overlap of 0.71 eV without spin–orbit coupling. A narrow gap or an overlap can change much with the method, and these results with it. r²SCAN puts empty f bands too low and filled ones too high, so these results would be unreliable if the narrow f bands of Th lay near a band edge, which this calculation doesn't tell.", "Within 0.3 eV of their bottom, the conduction bands have minima at Γ (one valley), at a point near k = (0.5, 0, 0.24) (6 valleys, 0.20 eV higher) and at a point near k = (0.41, 0.19, 0) (6 valleys, 0.27 eV higher). Here k is in the reciprocal axes of the conventional cell. Valleys with a barrier of under 15 meV between them count as one.", "BoltzTraP2 interpolated the bands from 778 k-points that symmetry leaves distinct, and misses further points in and around the overlap by about 12 meV.", "If the real crystal has a gap, even HSE06 may leave it too narrow or closed, since the structure was relaxed without one, which can move the bonds that set it.", "The undoped values hang on the overlap, and the coefficient above all on the assumption that electrons and holes have the same relaxation time.", "The highest power factor is sought among the dopings of 10¹⁷ to 10²¹ per cm³ that give the coefficient the carriers' own sign, and leave the Fermi level within 0.5 eV of the overlap. At 900 K it is still rising at one of those limits. At 300, 600 and 900 K its coefficient is under 100 μV/K in size, so the carriers' own conduction of heat would leave a poor thermoelectric.", "The remaining notes are on the crystal's structure and ground state.", "The crystal lies 6 meV per atom above another structure of this formula, a measured one (COD 1522653) in space group I4_1/amd."]}, "run_times": {"this_property": ["r²SCAN+SOC single point with band energies (3 atoms, 10×10×10 k-mesh, bands at 60 k-points): 29 s on 4 vCPUs (Intel Xeon).", "r²SCAN+SOC single point with band energies, 3 runs (3 atoms, 10×10×10 k-mesh): from 9 s (bands at 255 k-points) to 14 s (bands at 249 k-points) on 16 vCPUs (Intel Xeon), summing to 36 s.", "BoltzTraP2, band interpolation and Boltzmann transport (3 atoms, 8 bands, 778 irreducible k-points): 70 s on 4 vCPUs (AMD EPYC).", "BoltzTraP2, band interpolation and search for valleys (3 atoms, 8 bands, 778 irreducible k-points): 62 s on 4 vCPUs (AMD EPYC).", "Together these used 20 vCPU-minutes."]}}